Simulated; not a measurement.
{"formula": "Li4PbFeO6", "space_group": "C2", "property": "magnetic ground state among collinear orders", "method": {"name": "r²SCAN+U (U = 2.5 eV on Fe)", "program": "dft", "known_error": "On oxides and halides with a U in our tests, it told rightly whether a magnet has a net moment or is an antiferromagnet in 158 of 184, missed measured ordered moments by 0.3 μB on average, and gave an order to 10 of 11 that really have none. Its competing phases and elements may have used any of our builds. Put on one zero, their energies agreed within 0.13 meV per atom in nine of ten, but about one magnetic run in fifty ended in another state."}, "notes": ["The moments are spins alone, and a site's is that within a sphere whose radius is about 0.4 of its atom's shortest bond.", "A label such as O2 counts that element's sites, in the structure's order.", "The values with spin–orbit coupling rest on a further run, with no atom moved and the spins started along c. All the others leave it out.", "In our tests on oxides, the gap in r²SCAN with a U missed measured ones by 0.5 eV on average, and was about as often too wide as too narrow."], "caution": "Some of these results are doubtful; see the notes after them.", "values": {"magnetic_order": "antiferromagnetic", "kind_of_order_is_decided_in_this_method": true, "net_moment_μB_per_formula_unit": 0.0, "site_moments_μB": {"Fe": [3.35, -3.35], "O2": [0.07, -0.07], "O3": [0.06, -0.06]}, "with_spin_orbit": {"sizes_of_spin_moments_μB": {"Fe": 3.34}}, "without_it_on_the_same_k_points": {"sizes_of_spin_moments_μB": {"Fe": 3.34}}, "list_of_orders": [{"order": "the ground state's order (spins opposed in none of the Fe–Fe pairs at 5.09 Å, all at 5.16 Å and half at 5.34 Å)", "energy_meV_per_magnetic_atom": -4.5}, {"order": "spins opposed in all of the Fe–Fe pairs at 5.09 Å, all at 5.16 Å and half at 5.34 Å", "energy_meV_per_magnetic_atom": -3.0}, {"order": "spins opposed in all of the Fe–Fe pairs at 5.09 Å, none at 5.16 Å and all at 5.34 Å", "energy_meV_per_magnetic_atom": -2.9}, {"order": "parallel spins", "energy_meV_per_magnetic_atom": 0}]}, "structure": {"cell": {"a": 5.163, "b": 9.346, "c": 5.09, "beta": 107.3}, "sites": [["Li", "2a", 0, 0, 0], ["Li", "2a", 0, 0.3071, 0], ["Li", "2a", 0, 0.6244, 0], ["Li", "2b", 0, 0.1505, 0.5], ["Pb", "2b", 0, 0.8136, 0.5], ["Fe", "2b", 0, 0.4878, 0.5], ["O", "4c", 0.2256, 0.4878, 0.2786], ["O", "4c", 0.2336, 0.3407, 0.743], ["O", "4c", 0.2338, 0.6439, 0.7443]], "relaxed_in": "r²SCAN+U (U = 2.5 eV on Fe)", "starting_structure": "a calculated one from the Open Quantum Materials Database"}, "ground_state": {"method": "r²SCAN+U", "program": "dft", "energy_above_hull_meV_per_atom": 36}, "notes_on_the_results": {"notes": ["By their coarse meshes of k-points, the list's energies can be several meV off.", "Spins are parallel out to 5.09 Å, and opposed in all of the Fe–Fe pairs at 5.16 Å and in half at 5.34 Å. The spins form alternating (110) layers, 4.4 Å apart.", "This is the lowest state found from seven collinear starts. The list's distances and energies, per Fe, are from rougher runs with fewer k-points, on the structure relaxed from parallel spins. With the full k-points, and relaxed only where that promised a gain, this state lies 4.5 meV per Fe below parallel spins. Relaxing this order promised next to no gain, so its structure is the one to which the parallel start relaxed. The list leaves out further states, from 0.0 up.", "The electrons with a U may settle in several states, and this is the lowest that a search found in this cell."]}}